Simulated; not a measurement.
{"formula": "LaRu3Si2", "space_group": "P6/mmm", "property": "surface energy and work function", "of": {"face": "(1 1 -2 1)", "terminations": ["Ru, with LaRu2Si2 at 1.10 Å beneath it as cut", "LaRu2Si2, with Ru at 1.10 Å beneath it as cut"]}, "method": {"name": "r²SCAN on a slab", "program": "dft", "known_error": "In our r²SCAN tests, work functions were 0.2 eV too low on average and up to 0.7 (37 faces of 16 crystals), and five elements' mean surface energies within 21% of measurement; compounds' are untested."}, "notes": ["The surface stress is rough: in our test on one face of a metal, it went from 0.8 to 1.9 N/m with the mesh and the thickness.", "The slab's two sides differ, so its energy and stress are their means, and any pair of numbers is in the order of the terminations.", "The slab is bare and stoichiometric. A learned potential (PET-OMat) chose its cut and starting positions, from which r²SCAN relaxed it, with its middle held. A reconstruction may have been missed, and no other thickness was tried."], "values": {"mean_surface_energy_J_per_m2": 1.76, "work_function_eV": [4.44, 3.9], "mean_tensile_surface_stress_averaged_over_directions_N_per_m": 1.7, "outer_atoms_move_out_from_slab_middle_A": [{"Ru": -0.64}, {"Si": 0.1, "La": 0.07, "Ru": -0.14}]}, "structure": {"cell": {"a": 5.936, "c": 3.277}, "sites": [["La", "1a", 0, 0, 0], ["Ru", "3g", 0.5, 0, 0.5], ["Si", "2c", "1/3", "2/3", 0]], "relaxed_in": "r²SCAN", "starting_structure": "a calculated one from the Materials Project", "slab": {"atoms": 30, "thickness_A": 11.0, "surface_cell": {"a": 6.78, "b": 6.78, "gamma": 98.6}}}, "ground_state": {"method": "r²SCAN", "program": "dft", "energy_above_hull_meV_per_atom": 94, "magnetic_order": "none"}, "notes_on_the_results": {"notes": ["The cut breaks 17.6 La–Ru (3.39 Å), 13.2 Ru–Si (2.37 Å), 8.8 La–Si (3.43 Å), 8.8 Ru–Ru (2.97 Å) and 2.2 La–La (3.28 Å) bonds per nm², for the two new faces together.", "Another cut of this face gives 1.75 J/m²."]}, "run_times": {"this_property": ["The learned potential PET-OMat, first guess at the structure, which DFT may not use (6 atoms): 13 s on 4 vCPUs (AMD EPYC).", "The learned potential PET-OMat, screening and relaxations of candidate slabs, 3 runs (at most 112 atoms): from 49 s (1 face) to 4.8 min (11 faces) on 16 vCPUs (AMD EPYC), summing to 6.7 min.", "r²SCAN relaxation in a fixed cell, 7 runs (cell with vacuum): from 26 s (30 atoms, 49 k-points, 5 steps) to 2.9 min (60 atoms, 18 k-points, 11 steps) on 16 vCPUs (AMD EPYC), summing to 10 min.", "r²SCAN single point, 10 runs: from 20 s (12 atoms, 1,200 k-points) to 2.1 min (60 atoms, 60 k-points, cell with vacuum) on 16 vCPUs (AMD EPYC), summing to 9.4 min.", "r²SCAN single point, 3 runs (6 atoms): from 16 s (2,000 k-points) to 46 s (1,920 k-points) on 4 vCPUs (AMD EPYC), summing to 1.8 min.", "Together these used 7.1 vCPU-hours.", "These runs were for 7 cuts of its faces together."]}}